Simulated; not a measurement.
{"formula": "HfMnB4", "space_group": "Pbam", "property": "relaxed structure and formation energy", "method": {"name": "r²SCAN", "program": "dft", "known_error": "On magnetic metals in our tests, it missed measured formation enthalpies by 0.08 eV per atom and volumes by 2% on average. Its competing phases and elements may have used any of our builds. Put on one zero, their energies agreed within 0.13 meV per atom in nine of ten, but about one magnetic run in fifty ended in another state."}, "notes": ["A learned potential took the relaxation's first steps, and DFT finished it. No distortion of lower symmetry was looked for, except any that an order of spins or orbitals brings, so the crystal may be unstable against one.", "The values with spin–orbit coupling rest on a further run, with no atom moved and the spins started along c. All the others leave it out.", "The hull is built from a list of measured and predicted phases of these elements, in the same method. Most of those were relaxed by a learned potential and then loosely by DFT, which in a few left the potential's cell as it was.", "In our tests the cohesive energies of 22 transition metals missed by 0.4 eV per atom on average, and a compound carries its elements' errors in proportion.", "The states at the Fermi level are averaged over about 0.1 eV.", "A label such as B1 counts that element's sites, in the structure's order.", "Our list of phases has no other structure of this formula, so none was compared.", "r²SCAN can give a metal moments that are too large, or that the real one lacks, and can choose the wrong order."], "caution": "Some of these results are doubtful; see the notes after them.", "values": {"formation_energy_eV_per_atom": -0.67, "energy_above_hull_meV_per_atom": 35, "cohesive_energy_eV_per_atom": 6.4, "band_gap_eV": 0.0, "states_at_fermi_level_per_eV_per_atom": 0.23, "unenhanced_sommerfeld_coefficient_mJ_per_K2_per_mol_of_atoms": 0.54, "density_g_per_cm3": 8.75, "volume_Å3_per_atom": 8.75, "magnetic_order": "antiferromagnetic", "kind_of_order_is_decided_in_this_method": true, "net_moment_μB_per_formula_unit": 0.0, "formation_energy_with_spin_orbit_eV_per_atom": -0.668, "band_gap_with_spin_orbit_eV": 0.0, "states_at_fermi_level_with_spin_orbit_per_eV_per_atom": 0.23, "dimensions_of_bonding": 3, "is_polar": false, "nearest_neighbours_Å": {"B–B": 1.7, "Mn–B": 2.17, "Hf–B": 2.47}, "neighbours": {"Hf": "14 B at 2.47 to 2.63 Å, 4 Mn (1 at 2.94, 1 at 2.95 and 2 at 2.98 Å) and 5 Hf (2 at 3.26, 1 at 3.65 and 2 at 3.66 Å)", "Mn": "10 B (2 at 2.17, 6 at 2.21 and 2 at 2.23 Å), 1 Mn at 2.48 Å and 4 Hf (1 at 2.94, 1 at 2.95 and 2 at 2.98 Å)", "B1": "3 B (2 at 1.71 and 1 at 1.81 Å), 2 Mn at 2.21 Å and 4 Hf (2 at 2.55 and 2 at 2.63 Å)", "B2": "3 B (1 at 1.70 and 2 at 1.71 Å), 4 Mn (2 at 2.21 and 2 at 2.23 Å) and 2 Hf at 2.47 Å", "B3": "3 B (1 at 1.70, 1 at 1.71 and 1 at 1.78 Å), 2 Mn at 2.21 Å and 4 Hf (2 at 2.58 and 2 at 2.60 Å)", "B4": "3 B (1 at 1.71, 1 at 1.78 and 1 at 1.81 Å), 2 Mn at 2.17 Å and 4 Hf (2 at 2.58 and 2 at 2.62 Å)"}, "lowest_mixture_of_other_formulas": [{"formula": "HfB2", "space_group": "P6/mmm", "share_of_atoms": 0.5, "formation_energy_eV_per_atom": -1.07, "structure_is_from": "the Materials Project"}, {"formula": "MnB4", "space_group": "Pnnm", "share_of_atoms": 0.278, "formation_energy_eV_per_atom": -0.236, "structure_is_from": "the Materials Project"}, {"formula": "MnB", "space_group": "Pnma", "share_of_atoms": 0.222, "formation_energy_eV_per_atom": -0.468, "structure_is_from": "the Materials Project"}], "energy_above_that_mixture_meV_per_atom": 35}, "structure": {"cell": {"a": 5.769, "b": 11.157, "c": 3.264}, "sites": [["Hf", "4g", 0.129, 0.1491, 0], ["Mn", "4g", 0.1319, 0.4122, 0], ["B", "4h", 0.0231, 0.6939, 0.5], ["B", "4h", 0.1151, 0.548, 0.5], ["B", "4h", 0.1339, 0.9677, 0.5], ["B", "4h", 0.2095, 0.8134, 0.5]], "relaxed_in": "r²SCAN", "before_relaxation": {"source": "a calculated one from the Open Quantum Materials Database", "space_group": "Pbam", "cell": {"a": 5.751, "b": 11.113, "c": 3.265}, "sites": [["Hf", "4g", 0.1278, 0.1496, 0], ["Mn", "4g", 0.1323, 0.4106, 0], ["B", "4h", 0.0235, 0.6938, 0.5], ["B", "4h", 0.1143, 0.5475, 0.5], ["B", "4h", 0.1343, 0.9681, 0.5], ["B", "4h", 0.2114, 0.8138, 0.5]]}}, "notes_on_the_results": {"notes": ["The formation energy is relative to hcp Hf, antiferromagnetic δ-Mn (lower in r²SCAN than its usual form) and α-rhombohedral B.", "The relaxed crystal is itself among the listed phases, one from OQMD.", "Against the structure on which the magnetic orders were first compared, the lowest one's relaxation strains the crystal by up to 1.2%."]}, "run_times": {"relaxation_and_ground_state": ["The learned potential PET-OMat, first guess at the structure, which DFT may not use (24 atoms): 9 s on 4 vCPUs (Intel Xeon).", "r²SCAN single point (24 atoms, 40 k-points, spin-polarised): 22 s on 4 vCPUs (AMD EPYC).", "r²SCAN single point, 25 runs: from 9 s (24 atoms, 216 k-points, light settings) to 85 s (48 atoms, 320 k-points, spin-polarised) on 16 vCPUs (AMD EPYC), summing to 13 min.", "r²SCAN relaxation, 8 runs: from 15 s (24 atoms, 180 k-points, 6 steps) to 2.8 min (48 atoms, 96 k-points, spin-polarised, 7 steps) on 16 vCPUs (AMD EPYC), summing to 8.6 min.", "r²SCAN single point with band energies (48 atoms, 320 k-points, bands at 129 k-points, spin-polarised): 2.8 min on 16 vCPUs (AMD EPYC).", "r²SCAN single point with density of states (48 atoms, 75 k-points, 600-point k-mesh for the density of states, spin-polarised): 57 s on 16 vCPUs (AMD EPYC).", "r²SCAN+SOC single point with density of states (48 atoms, 75 k-points, 600-point k-mesh for the density of states): 5.4 min on 16 vCPUs (AMD EPYC).", "Together these used 8.2 vCPU-hours."]}}